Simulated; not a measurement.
{"formula": "TaNbCo", "space_group": "Fmmm", "property": "Bader charges", "method": {"name": "r²SCAN, with Bader's analysis of the density", "program": "our DFT code", "known_error": "In our tests on over 100 crystals, our DFT code's and VASP's mean charges of an element differed by 0.01 e in the median, and by about 0.3 e at most, in perchlorates, where our DFT code's match a calculation with all the electrons."}, "notes": ["A Bader charge is not an oxidation state: in a salt it's usually smaller, and in an alloy it also counts how the atoms share the space.", "Our own script averages the atoms' charges, and gives any maximum of the density on a bond between two like atoms of a non-metal or metalloid to those atoms.", "Electrons between the atoms, as in an electride, count as an atom's unless the density has a maximum there.", "The values leave out spin–orbit coupling."], "structure": {"cell": {"a": 4.986, "b": 8.475, "c": 8.716}, "sites": [["Ta", "8i", 0, 0, 0.161], ["Nb", "8h", 0, 0.3399, 0], ["Co", "8f", 0.25, 0.25, 0.25]], "relaxed_in": "r²SCAN", "starting_structure": "a calculated one, made by putting other elements into a structure from the Materials Project or the Crystallography Open Database and relaxing it with the learned potential PET-OMat"}, "values": {"mean_charges_e": {"Ta": 0.59, "Nb": 0.67, "Co": -1.25}, "mean_basin_volumes_Å3": {"Ta": 16.3, "Nb": 15.4, "Co": 14.3}}, "ground_state": {"method": "r²SCAN", "program": "our DFT code", "energy_above_hull_meV_per_atom": 0, "magnetic_order": "none"}, "run_times": {"this_property": ["Our DFT code, r²SCAN single point with Bader charges (6 atoms, 10×10×10 k-mesh): 29 s on 4 vCPUs (AMD EPYC)."]}}